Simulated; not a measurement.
{"series": "Ru(tmm)(CO)3* → Ru(CO)3* + tmm* (tmm is trimethylenemethane, C4H6) on Ru(0001)", "what_changes": "the layer that covers the face", "about": "These values are gathered from the members' own records, and the series may have further members that aren't given here. A pair of members is compared in the methods that have both. The methods disagree on it if two put it in opposite orders, each by more than any stated margin, and it's otherwise too close to tell if one is within that margin. Signs are counted likewise. A percentage is null where the mean size is within the margin. Agreement between methods doesn't show that they're right.", "quantities": [{"quantity": "the top above the free molecule, in eV", "methods_and_checks": ["Plane-wave PAW DFT. rev-vdW-DF2 made the structures and vibrations, from starts that learned potentials proposed, and r²SCAN+rVV10, optB88-vdW and RPBE are single points on those structures. optB88-vdW is close kin to rev-vdW-DF2, so their agreement shows little. RPBE has no dispersion, so it binds large fragments too weakly, to the slab and to each other. A star marks what is adsorbed. Energies are electronic, with no zero-point energy unless they say so. PET-MAD ran with D3 dispersion. A covered cell keeps its whole layer, and no barrier to getting through that is counted. Against 15 barriers of small molecules on Ru, Rh, Ir and NiAl, derived from measurements (three are those of functionals that match molecular beams, one of them RPBE), the mean absolute error was 0.41 eV (46% of the mean size) in rev-vdW-DF2, 0.50 (55%) in r²SCAN+rVV10, 0.35 (39%) in optB88-vdW and 0.16 (18%) in RPBE. On average rev-vdW-DF2 put the 7 from the gas 0.56 eV (77%) too low, the 5 splittings on the surface 0.29 eV (31%) too low and the 3 recombinations 0.28 eV (22%) too high. In rev-vdW-DF2, 29 differences between them of over 0.2 eV (0.87 on average) were 58% off, and 86% had the right sign. So rev-vdW-DF2 missed our pass mark (0.2 eV and 25%, with differences under 50% off and 85% right in sign). RPBE met it. Trends between faces are barely tested. No measured case had a halogen, a precursor or a large ligand, or was on Mo or a silicide. That check is of clean faces. Among spectators only two values were checked, water's binding among O on Ru and CO's barrier to burning among O on Rh (with 0.44 of a layer, against the measured 0.5), and the mean absolute error was 0.18 eV (20% of the mean size) in rev-vdW-DF2, 0.33 (37%) in r²SCAN+rVV10, 0.18 (21%) in optB88-vdW and 0.27 (30%) in RPBE. These are too few for a pass."], "members": [{"member": "none", "note": "The reactants are still whole on both sides of this saddle, so it only changes how they're bound.", "rev-vdW-DF2": -2.99, "r²SCAN+rVV10": -3.6, "optB88-vdW": -2.72, "RPBE": -0.39}, {"member": "tmm*, 3 in the cell, or 1.9 a nm² (tmm is trimethylenemethane, C4H6)", "note": "Its own record lists doubts.", "rev-vdW-DF2": -2.02, "r²SCAN+rVV10": -2.53, "optB88-vdW": -1.77, "RPBE": 1.44}, {"member": "tmm*, 5 in the cell, or 3.1 a nm² (tmm is trimethylenemethane, C4H6)", "note": "On the lowest proposed path DFT couldn't converge this step's saddle, so the barrier is only an estimate, which may be too high or too low. Its own record lists doubts.", "rev-vdW-DF2": 1.74, "r²SCAN+rVV10": 1.15, "optB88-vdW": 2.11, "RPBE": 6.0}, {"member": "NH*, 6 in the cell, or 3.8 a nm²", "note": "The reactants are still whole on both sides of this saddle, so it only changes how they're bound. Its own record lists doubts.", "rev-vdW-DF2": -2.02, "r²SCAN+rVV10": -2.46, "optB88-vdW": -1.84, "RPBE": 0.47}, {"member": "O*, 8 in the cell, or 5.0 a nm²", "note": "The reactants are still whole on both sides of this saddle, so it only changes how they're bound. Its own record lists doubts.", "r²SCAN+rVV10": -2.52, "optB88-vdW": -1.72, "RPBE": 0.72}, {"member": "H*, 12 in the cell, or 7.5 a nm²", "note": "The reactants are still whole on both sides of this saddle, so it only changes how they're bound. Its own record lists doubts.", "rev-vdW-DF2": -2.71, "r²SCAN+rVV10": -3.25, "optB88-vdW": -2.48, "RPBE": -0.13}, {"member": "NH*, 12 in the cell, or 7.5 a nm²", "note": "The reactants are still whole on both sides of this saddle, so it only changes how they're bound. Its own record lists doubts. ", "rev-vdW-DF2": -0.98, "r²SCAN+rVV10": -1.53, "optB88-vdW": -0.87, "RPBE": 1.87}, {"member": "H*, 16 in the cell, or 10.1 a nm²", "note": "The reactants are still whole on both sides of this saddle, so it only changes how they're bound. Its own record lists doubts.", "rev-vdW-DF2": -2.28, "r²SCAN+rVV10": -2.81, "optB88-vdW": -2.04, "RPBE": 0.33}, {"member": "O*, 16 in the cell, or 10.1 a nm²", "note": "Its own record lists doubts.", "rev-vdW-DF2": 0.31, "r²SCAN+rVV10": -0.06, "optB88-vdW": 0.22, "RPBE": 2.8}]}]}